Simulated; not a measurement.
{"formula": "HfMn2B2", "space_group": "I4/mmm", "property": "magnetic moments under pressure", "method": {"name": "r²SCAN, from cells of slightly less and more volume with the shape and atoms relaxed, at 0 K", "program": "dft", "known_error": "In our tests of r²SCAN on three strongly magnetic metals, the net moment's fall with pressure was within 12% of the measured one in two of them, but three times too small in YFe₂, and in 29 crystals whose d ln m/d ln V was 1 or more, another meta-GGA found no magnetic order in half, and typically differed by a factor of two in the rest."}, "notes": ["r²SCAN can give V, Cr or Mn moments that are too large, or that the real metal lacks, and may then make it far too soft. In one test, on ten metals in which a third or more of the atoms were of those elements and had at least 1 μB, three bulk moduli were 24 to 43% below the measured ones, and the rest within 18%.", "The values leave out spin–orbit coupling.", "The remaining notes are on the crystal's structure and ground state.", "r²SCAN can give a metal moments that are too large, or that the real one lacks, and can choose the wrong order."], "values": {"log_moment_slope_with_log_volume": 2.22, "hydrostatic_bulk_modulus_GPa": 177}, "structure": {"cell": {"a": 3.452, "c": 9.153}, "sites": [["Hf", "2a", 0, 0, 0], ["Mn", "4d", 0, 0.5, 0.25], ["B", "4e", 0, 0, 0.4013]], "relaxed_in": "r²SCAN", "starting_structure": "a calculated one from the Open Quantum Materials Database"}, "ground_state": {"method": "r²SCAN", "program": "dft", "energy_above_hull_meV_per_atom": 103, "magnetic_order": "antiferromagnetic"}, "notes_on_the_results": {"notes": ["With 2% less and more volume (steps of 0.02 in ln V), and the shape and atoms relaxed, in the same magnetic order, the pressure changes by +3.67 and −3.40 GPa, which is a bulk modulus of 177 GPa. Each 1% of volume changes a by 0.38% and c by 0.24%.", "The integral of the spin density's size, which is 1.10 μB per atom, changes by −4.58% when squeezed and by +4.28% when stretched, so d ln m/d ln V is 2.22."]}, "run_times": {"this_property": ["r²SCAN relaxation in a fixed cell, 5 runs (5 atoms, 1,600 k-points, spin-polarised): from 9 s (2 steps) to 26 s (3 steps) on 16 vCPUs, summing to 69 s."]}}